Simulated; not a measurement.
{"material": "amorphous Si₅₆Al₂₆Zr₁₈ oxynitride with 48% N", "family": "silicate glasses and oxynitrides", "design": {"base": "Si", "second": "Zr", "second_percent": 18, "third": "Al", "third_percent": 26, "fourth": null, "fourth_percent": 0, "nitrogen": 48}, "nominal_atomic_percent": {"Al": 10.37, "N": 28.86, "O": 31.27, "Si": 22.33, "Zr": 7.18}, "method": "One cell of this glass, which learned potentials quenched from the melt and DFT then relaxed. One cell's values scatter about the glass's. Springs kept the hot anions from pairing. So fast a quench leaves more disorder than a real glass has, and the composition may really crystallise or unmix. VASP then calculated the cells in r²SCAN+rVV10 at one k-point, without spin. A cell counts as relaxed if no force is over 0.15 eV/Å. A learned potential proposes how the ions follow a strain or a field, and directions in which it slides are pinned. That can leave one cell's modulus a fifth too high. The moduli are Voigt's averages, an upper bound. Neighbours are counted within 1.32 times the cation's usual distance to its three nearest anions, and their means are over the cations. The mean bond length averages each kind of bond's median. The formation energy is from the elements' crystals and molecules, whose runs had their own cutoff and k-meshes, with no correction. The electrons' responses are plain r²SCAN's. The spectrum is of independent electrons on a finer mesh, with the empty bands raised by HSE06's shift. Tauc's line is fitted where α is 30,000 to 200,000 per cm, and no gap is given where it ends well below the cells' lowest transitions. The index is at 633 nm, from ε∞ in a finite field, with that spectrum's dispersion.", "check_against_measurements": {"summary": "Against measurements on dense films and bulk glasses of oxides and oxynitrides, this method's mean error, and its root-mean-square error in a change, were: density 1% low and 5% (45 cases); Young's modulus 18% low and 21% (29 cases); index 1% high and 3% (34 cases); dielectric constant κ 3% low and 37% (76 cases); Tauc gap 13% low and 23% (31 cases, and 1 with no value). Over amorphous materials of all sorts, they were 1% high and 2% for 50 bond lengths, and 1% high and 13% for 53 coordination numbers. No formation energy or thermal conductivity was compared.", "properties": {"density": {"bar": "met", "least_change_taken_as_resolved": "12%"}, "Young's modulus": {"bar": "missed, with an error in a change of 21% (23% among films), against a bar of 11% and 64% for predicting no change", "least_change_taken_as_resolved": "26%"}, "refractive index": {"bar": "missed, with an error in a change of 4.1% among films, against a bar of 3.5% and 19% for predicting no change", "least_change_taken_as_resolved": "7%"}, "dielectric constant κ": {"bar": "missed, with an error in a change of 37% (45% among films), against a bar of 15% and 90% for predicting no change", "least_change_taken_as_resolved": "45%"}, "Tauc gap": {"bar": "missed, with an error in a change of 23%, against a bar of 9% and 39% for predicting no change", "least_change_taken_as_resolved": "26%"}, "mean bond length": {"bar": "missed, with an error in a change of 2.7% among films, against a bar of 2% and 22% for predicting no change", "least_change_taken_as_resolved": "4%"}, "mean coordination number": {"bar": "missed, with an error in a change of 13% (15% among films), against a bar of 10% and 69% for predicting no change", "least_change_taken_as_resolved": "17%"}}}, "atoms_in_the_cell": {"Al": 10, "N": 28, "O": 31, "Si": 22, "Zr": 7}, "density_g_per_cm3": 3.417, "youngs_modulus_gpa": 156.635, "mean_coordination": 4.41, "mean_bond_length_angstrom": 1.854, "formation_energy_ev_per_atom": -2.167, "bulk_modulus_gpa": 118.759, "shear_modulus_gpa": 61.177, "failures": [], "structure_from_the_learned_potential": {"cubic_cell_side_angstrom": 10.553, "positions_angstrom": {"Al": [[9.006, 0.436, 3.475], [9.568, 4.581, 0.057], [3.993, 4.459, 6.472], [3.664, 6.137, 3.385], [0.85, 3.12, 8.777], [1.234, 9.905, 4.48], [5.299, 1.349, 7.228], [8.68, 8.956, 8.221], [4.119, 3.373, 1.376], [0.351, 2.029, 5.536]], "N": [[7.03, 7.691, 0.599], [0.518, 0.154, 0.814], [9.221, 0.97, 9.879], [6.491, 5.765, 7.874], [1.818, 5.888, 3.693], [2.873, 8.316, 7.554], [4.702, 3.05, 7.626], [7.156, 1.489, 7.705], [7.026, 5.649, 2.469], [2.351, 9.944, 3.041], [0.256, 2.978, 0.001], [7.718, 0.6, 4.844], [4.957, 4.094, 10.252], [1.068, 9.874, 8.624], [4.686, 5.496, 4.965], [2.12, 10.459, 5.962], [9.359, 1.923, 2.35], [10.288, 4.484, 1.897], [8.507, 4.247, 4.072], [5.229, 9.919, 0.318], [7.172, 6.523, 5.022], [5.048, 7.756, 9.344], [0.832, 7.881, 1.754], [0.459, 3.354, 4.322], [4.4, 8.083, 4.307], [8.94, 5.215, 6.68], [9.527, 8.778, 9.845], [0.869, 1.941, 7.352]], "O": [[0.652, 8.27, 4.513], [9.511, 6.805, 3.261], [1.829, 5.404, 0.6], [4.557, 4.675, 2.474], [9.968, 6.34, 0.13], [4.26, 7.108, 1.89], [8.126, 7.772, 7.197], [9.155, 2.402, 6.14], [3.996, 1.563, 9.772], [9.103, 10.369, 7.195], [7.978, 4.244, 10.038], [7.201, 9.723, 9.101], [0.006, 4.684, 8.638], [6.862, 3.708, 6.012], [2.432, 3.139, 1.686], [4.834, 1.815, 1.611], [8.884, 9.588, 2.433], [2.813, 9.351, 0.66], [5.878, 2.349, 3.845], [2.451, 3.618, 9.077], [2.818, 3.749, 5.391], [3.841, 5.723, 7.697], [4.505, 10.425, 7.872], [1.707, 7.522, 9.718], [5.134, 0.589, 5.62], [6.611, 1.602, 10.211], [1.014, 5.254, 6.217], [5.359, 7.715, 6.637], [10.467, 0.551, 4.562], [0.159, 7.225, 7.612], [5.703, 10.314, 3.183]], "Si": [[10.381, 10.198, 9.881], [1.198, 3.979, 1.164], [6.114, 0.822, 4.304], [5.061, 6.725, 7.983], [7.648, 6.347, 6.738], [10.476, 5.62, 7.309], [6.221, 8.746, 10.146], [10.043, 1.605, 0.798], [1.548, 4.569, 4.812], [1.525, 9.575, 1.624], [8.438, 3.868, 5.753], [1.368, 8.103, 8.224], [5.184, 1.053, 0.277], [9.794, 3.444, 3.1], [7.649, 0.828, 9.233], [3.941, 3.151, 9.164], [0.979, 6.763, 0.405], [8.175, 5.955, 3.668], [8.226, 0.959, 6.424], [0.645, 7.136, 3.386], [5.46, 7.015, 5.112], [1.372, 0.388, 7.341]], "Zr": [[5.738, 6.022, 0.963], [6.605, 3.885, 8.683], [4.24, 9.21, 2.43], [3.581, 9.308, 9.334], [6.108, 4.256, 3.963], [8.954, 8.085, 1.186], [3.881, 9.341, 6.092]]}}, "structure_relaxed_by_dft": {"cubic_cell_side_angstrom": 10.547, "positions_angstrom": {"Al": [[9.001, 0.429, 3.467], [9.587, 4.566, 10.539], [3.981, 4.455, 6.464], [3.666, 6.166, 3.399], [0.87, 3.119, 8.775], [1.206, 9.897, 4.487], [5.281, 1.329, 7.233], [8.682, 8.955, 8.214], [4.112, 3.372, 1.4], [0.36, 2.036, 5.53]], "N": [[7.028, 7.675, 0.599], [0.507, 0.152, 0.83], [9.208, 0.958, 9.888], [6.503, 5.798, 7.852], [1.817, 5.895, 3.696], [2.888, 8.286, 7.563], [4.704, 3.048, 7.611], [7.147, 1.477, 7.697], [7.002, 5.648, 2.455], [2.348, 9.921, 3.068], [0.268, 2.968, 10.546], [7.713, 0.591, 4.846], [4.971, 4.096, 10.254], [1.073, 9.866, 8.643], [4.684, 5.509, 4.976], [2.082, 10.425, 5.982], [9.345, 1.925, 2.351], [10.271, 4.484, 1.881], [8.473, 4.245, 4.067], [5.227, 9.901, 0.319], [7.166, 6.526, 5.006], [5.042, 7.727, 9.362], [0.843, 7.87, 1.759], [0.431, 3.381, 4.33], [4.391, 8.068, 4.294], [8.957, 5.239, 6.66], [9.518, 8.765, 9.843], [0.867, 1.947, 7.349]], "O": [[0.613, 8.268, 4.517], [9.507, 6.777, 3.255], [1.828, 5.391, 0.598], [4.546, 4.692, 2.48], [9.966, 6.331, 0.117], [4.232, 7.119, 1.874], [8.133, 7.806, 7.149], [9.15, 2.406, 6.133], [4.013, 1.563, 9.756], [9.123, 10.374, 7.199], [8.027, 4.171, 9.906], [7.196, 9.709, 9.089], [0.022, 4.689, 8.641], [6.875, 3.733, 6.077], [2.425, 3.141, 1.724], [4.812, 1.802, 1.618], [8.883, 9.563, 2.438], [2.804, 9.374, 0.662], [5.882, 2.355, 3.859], [2.467, 3.609, 9.07], [2.816, 3.736, 5.377], [3.848, 5.709, 7.694], [4.485, 10.401, 7.862], [1.714, 7.52, 9.723], [5.125, 0.58, 5.617], [6.615, 1.581, 10.225], [1.043, 5.262, 6.228], [5.353, 7.731, 6.634], [10.456, 0.563, 4.562], [0.157, 7.227, 7.629], [5.71, 10.305, 3.176]], "Si": [[10.37, 10.182, 9.894], [1.193, 3.969, 1.174], [6.112, 0.819, 4.307], [5.054, 6.728, 7.978], [7.657, 6.371, 6.715], [10.485, 5.625, 7.309], [6.22, 8.73, 10.141], [10.031, 1.61, 0.8], [1.548, 4.575, 4.808], [1.523, 9.576, 1.642], [8.448, 3.88, 5.752], [1.375, 8.103, 8.229], [5.184, 1.047, 0.282], [9.773, 3.455, 3.088], [7.645, 0.829, 9.23], [3.965, 3.162, 9.164], [0.982, 6.756, 0.412], [8.153, 5.953, 3.652], [8.226, 0.957, 6.42], [0.641, 7.131, 3.387], [5.462, 7.025, 5.112], [1.341, 0.387, 7.354]], "Zr": [[5.691, 6.019, 0.942], [6.626, 3.883, 8.569], [4.24, 9.21, 2.416], [3.573, 9.29, 9.335], [6.097, 4.269, 3.97], [8.943, 8.057, 1.184], [3.851, 9.333, 6.077]]}}, "run_times": ["melt and quench on the learned potential PET-MAD-S 1.6 (with VASP's single points, to correct its pressure), 6 runs (98 to 103 atoms): 5,332 to 8,030 s each on 4 vCPUs (AMD EPYC).", "r²SCAN+rVV10 relaxation in VASP, 6 runs (98 to 103 atoms): 193 to 439 s each on 16 vCPUs (Intel Xeon).", "r²SCAN response to a field in VASP, 4 runs (98 to 103 atoms): 731 to 1,106 s each on 16 vCPUs (AMD EPYC, Intel Xeon).", "r²SCAN+rVV10 force constants in VASP, 4 runs (98 to 103 atoms): 301 to 651 s each on 16 vCPUs (AMD EPYC).", "r²SCAN+rVV10 elastic constants in VASP, 5 runs (98 to 103 atoms): 411 to 846 s each on 16 vCPUs (Intel Xeon).", "HSE06 levels in VASP, 4 runs (98 to 103 atoms): 87 to 151 s each on 16 vCPUs (AMD EPYC, Intel Xeon).", "r²SCAN optical spectrum in VASP, 4 runs (98 to 103 atoms): 357 to 809 s each on 16 vCPUs (AMD EPYC, Intel Xeon).", "r²SCAN+rVV10 elastic constants in VASP, with no result: 752 s on 16 vCPUs (Intel Xeon)."]}